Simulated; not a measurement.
{"formula": "Sr3Nb2O7", "space_group": "I4/mmm", "property": "Bader charges", "method": {"name": "r²SCAN, with Bader's analysis of the density", "program": "our DFT code", "known_error": "In our tests on over 100 crystals, our DFT code's and VASP's mean charges of an element differed by 0.01 e in the median, and by about 0.3 e at most, in perchlorates, where our DFT code's match a calculation with all the electrons."}, "notes": ["Sites are numbered by element in the order of the structure's list, and are given only where an element's atoms differ by 0.05 e or more.", "A Bader charge is not an oxidation state: in a salt it's usually smaller, and in an alloy it also counts how the atoms share the space.", "Our own script averages the atoms' charges, and gives any maximum of the density on a bond between two like atoms of a non-metal or metalloid to those atoms.", "Electrons between the atoms, as in an electride, count as an atom's unless the density has a maximum there."], "structure": {"cell": {"a": 4.022, "c": 20.754}, "sites": [["Sr", "2a", 0, 0, 0], ["Sr", "4e", 0, 0, 0.1862], ["Nb", "4e", 0, 0, 0.4024], ["O", "2b", 0, 0, 0.5], ["O", "4e", 0, 0, 0.3027], ["O", "8g", 0, 0.5, 0.0969]], "relaxed_in": "r²SCAN", "starting_structure": "a calculated one, made by putting other elements into a structure from the Materials Project or the Crystallography Open Database and relaxing it with the learned potential PET-OMat"}, "values": {"mean_charges_e": {"Sr": 1.6, "Nb": 2.47, "O": -1.39}, "charges_of_unlike_sites_e": {"O1": -1.37, "O2": -1.44, "O3": -1.37}, "mean_basin_volumes_Å3": {"Sr": 16.9, "Nb": 9.7, "O": 14.0}}, "ground_state": {"method": "r²SCAN", "program": "our DFT code", "energy_above_hull_meV_per_atom": 12, "magnetic_order": "none"}, "run_times": {"this_property": ["Our DFT code, r²SCAN single point with Bader charges (12 atoms, 576 k-points): 19 s on 4 vCPUs (AMD EPYC)."]}}